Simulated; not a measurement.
{"formula": "Sr2CuO2Br", "space_group": "R-3m", "property": "point defect", "of": {"defect": "Br vacancy"}, "method": {"name": "HSE06 supercell at one k-point, with the atoms held where r²SCAN left them after a search in PBEsol, and corrected for its size", "program": "VASP 6.6.1, with our DFT code for the band gap and the permittivities, and pydefect 0.10.1 for the correction", "known_error": "Seven anion vacancies' levels were 0.5 eV from measured ones on average."}, "notes": ["Charges from +1 to −1 were calculated, in a supercell of 48 atoms whose images lie 10.7 Å apart. There, at one mean-value k-point, away from Γ, VASP relaxed six defect structures with PBEsol, and then, with r²SCAN, the best at each charge that the defect held. A relaxation stops, often at its first step in the second functional, once it is predicted to gain under 4 meV more in the first or 8 meV in the second, and that gain is counted. One that runs out of steps may have up to 50 meV left. The size correction (after Kumagai and Oba) uses a static permittivity of 7.4.", "The remaining notes are on the crystal's structure and ground state.", "r²SCAN puts Cu's and Ag's filled d levels too high, so such a compound's gap is typically 0.8 to 1.5 eV too narrow, and can close."], "caution": "Some of these results are doubtful; see the notes after them.", "values": {"host_band_gap_eV": 4.18, "stable_charges": [1, 0], "further_charges_may_be_stable": true, "transition_levels": [{"charges": "+1/0", "above_valence_band_eV": 2.78, "below_conduction_band_eV": 1.4}]}, "structure": {"cell": {"a": 4.043, "c": 28.322}, "sites": [["Sr", "6c", 0, 0, 0.2475], ["Cu", "3a", 0, 0, 0], ["O", "6c", 0, 0, 0.0633], ["Br", "3b", 0, 0, 0.5]], "relaxed_in": "r²SCAN", "starting_structure": "a measured one from the Crystallography Open Database"}, "ground_state": {"method": "r²SCAN", "program": "our DFT code", "energy_above_hull_meV_per_atom": 0, "magnetic_order": "none"}, "notes_on_the_results": {"notes": ["VASP then ran HSE06 on three of the defect's structures and on the perfect cell, with the atoms held. Those are the states that were stable in r²SCAN or might become so, and the hybrid hasn't tested any other charge. The valence-band top is the perfect cell's highest level, moved by r²SCAN's step from its k-point to the true top, and the gap of 4.2 eV is HSE06's by our DFT code.", "A charge of −1 isn't counted, since its last carriers may belong to the host, and stay near the defect only in so small a cell. But it may be a real state of the defect.", "As the Fermi level rises through the gap, the defect's charge seems to go from +1 to 0, then −1. (+1/0) lies 2.78 eV above the valence-band top and 1.40 eV below the conduction-band bottom. (0/−1) isn't settled, and came out 3.91 eV above the valence-band top and 0.28 eV below the conduction-band bottom.", "Counting from the valence-band top, the study from r²SCAN's energies, in the same gap, has (+1/0) at 2.73 eV.", "At a charge of +1, its 6 nearest Sr (at first 3.27 Å away) move about 0.15 Å outwards, and its 6 nearest O (at first 3.74 Å away) move about 0.05 Å inwards. At a charge of 0, with one unpaired electron and 59% of the atoms' spin on six Sr and two Br, its 6 nearest Sr (at first 3.27 Å away) move by under 0.05 Å on average, and its 6 nearest O (at first 3.74 Å away) move by under 0.05 Å on average. At a charge of −1, its 6 nearest Sr (at first 3.27 Å away) move about 0.1 Å inwards, and its 6 nearest O (at first 3.74 Å away) move by under 0.05 Å on average.", "HSE06 often makes so wide a gap too narrow, by a few tenths of an eV or, in the widest, by over 2 eV, so levels may lie further from one edge or both than is given, and one just inside the true gap may be missed."]}, "run_times": {"this_property": ["Our DFT code, r²SCAN single point (6 atoms, 100 k-points): 4 s on 4 vCPUs (AMD EPYC).", "Our DFT code, HSE06 single point with band energies (6 atoms, 100 k-points, bands at 1 k-point): 21 s on 16 vCPUs (AMD EPYC).", "Our DFT code, r²SCAN single point with band energies (6 atoms, 144 k-points, bands at 4 k-points): 4 s on 4 vCPUs (AMD EPYC).", "Our DFT code, r²SCAN DFPT Γ-point phonons, permittivity and Born charges with their ground state (6 atoms, 121 k-points, further k-points of its own for the field's response): 15 s on 16 vCPUs (AMD EPYC).", "pydefect, finite-size charge corrections, 7 runs: 2 to 3 s each on 4 vCPUs, summing to 15 s.", "Its runs, timed or not, include those on the perfect crystal, and the semilocal search for the defect's structures."]}}